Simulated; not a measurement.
{"formula": "Eu3Ni4Ga4", "space_group": "I-43m", "property": "orbital make-up of the electronic states", "method": {"name": "r²SCAN, with Löwdin's projections of the states", "program": "our DFT code", "known_error": "In our tests on 61 crystals, our DFT code and VASP agreed within 0.05 eV on a centre and 1 point on a share nine times in ten, but another choice of orbitals often changes a share by 10 to 60% of itself, and typically moves a centre by 0.1 eV, or by 0.3 for an early metal's d and 0.7 for a metal's p."}, "notes": ["Our DFT code projects the states on free atoms' orbitals, made orthogonal by Löwdin's method, and our own script averages over energy, so counts and shares are approximate.", "A shell's centre is the mean energy of the middle 80% of its filled states, over all its element's atoms, and its marks are the means around their 10% and 90% points. Its count includes its share of the bonds, so a formally empty shell has one too.", "Energies are from the Fermi level, and states are counted down to −12 eV, or −17 for Eu 5d, Ga 4s and Ga 4p. A shell may have gaps between its marks, so its centre is a mean and needn't be a level. Weight in a distant band can pull a mark far out, and the centre too.", "Densities of states are of both spins, and are converged to about 5%, except beside narrow peaks and in dips. Those at the Fermi level are averaged over about 0.1 eV, so beside a steep edge they take in its tail.", "The rest of the states lies in shells that aren't named, such as most elements' outer s, or in no orbital, as between the atoms. Most metals' empty p shells aren't projected on, so their neighbours' counts and shares take in part of that weight.", "The d shell of Eu is wide enough to take in part of the neighbours' states, so its weight in the filled states and at the Fermi level can be too high.", "These states are calculated without spin–orbit coupling, which would split Eu 4f.", "The remaining notes are on the crystal's structure and ground state.", "r²SCAN puts Eu's filled 4f levels too high, which narrows the gap of a compound of divalent Eu or closes it, and its volume can be 5% too small.", "A non-collinear magnetic order, of which none was calculated, may be lower.", "r²SCAN can choose the wrong magnetic order in a metal."], "caution": "The crystal's structure or ground state is in some doubt; see the notes after the results.", "structure": {"cell": {"a": 7.412}, "sites": [["Eu", "6b", 0, 0.5, 0.5], ["Ni", "8c", 0.121, 0.121, 0.121], ["Ga", "8c", 0.3038, 0.3038, 0.3038]], "relaxed_in": "r²SCAN", "starting_structure": "a measured one from the Crystallography Open Database"}, "values": {"filled_shells": {"Eu 5d": {"electrons_per_atom": 1.8, "centre_eV": -2.96, "lower_mark_eV": -6.9, "upper_mark_eV": -0.4}, "Eu 4f": {"electrons_per_atom": 6.8, "centre_eV": -0.35, "lower_mark_eV": -0.6, "upper_mark_eV": -0.2}, "Ni 3d": {"electrons_per_atom": 8.8, "centre_eV": -1.97, "lower_mark_eV": -3.2, "upper_mark_eV": -1.0}, "Ga 4s": {"electrons_per_atom": 1.2, "centre_eV": -6.53, "lower_mark_eV": -8.0, "upper_mark_eV": -3.0}, "Ga 4p": {"electrons_per_atom": 2.2, "centre_eV": -2.38, "lower_mark_eV": -4.8, "upper_mark_eV": -0.5}}, "states_at_the_fermi_level_per_eV_per_atom": 0.75, "mean_states_per_eV_per_atom_in_ranges_from_the_fermi_level": {"−1.5 to 0 eV": 2.02, "−0.3 to 0 eV": 2.3, "0 to 0.3 eV": 0.54, "0 to 1.5 eV": 0.48}, "shares_at_the_fermi_level_percent": {"Eu 4f": 32, "Ga 4p": 24, "Ni 3d": 21, "Eu 5d": 17, "Ga 4s": 2, "the rest": 5}, "states_at_the_fermi_level_per_eV_per_atom_of_its_element": {"Eu 5d": 0.47, "Eu 4f": 0.87, "Ni 3d": 0.42, "Ga 4s": 0.041, "Ga 4p": 0.49}}, "ground_state": {"method": "r²SCAN", "program": "our DFT code", "energy_above_hull_meV_per_atom": 0, "magnetic_order": "antiferromagnetic", "kind_of_order_is_decided_in_this_method": false}, "notes_on_the_results": {"notes": ["Within 1.5 eV of the Fermi level the density of states, per eV and atom and averaged over about 0.1 eV, is highest (7.16) at −0.35 eV. It stays above half of that from −0.47 to −0.23 eV. Within 1.5 eV of the Fermi level it is lowest (0.21) at +1.45 eV.", "The remaining notes are on the crystal's structure and ground state.", "The magnetic order is undecided, since the lowest states are too close to rank with confidence."]}, "run_times": {"this_property": ["Our DFT code, r²SCAN single point with density of states (22 atoms, 5×5×5 k-mesh, 9×9×9 k-mesh for the density of states, spin-polarised): 2.5 min on 16 vCPUs (AMD EPYC)."]}}